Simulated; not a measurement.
{"formula": "RbAgSe", "space_group": "P-6m2", "property": "spin–orbit splittings at the band edges", "method": {"name": "r²SCAN with spin–orbit coupling", "program": "dft", "known_error": "In our tests on 11 semiconductors with no atom heavier than tellurium, r²SCAN's split-off energies were typically 5% under the measured ones (in Carrier and Wei, arXiv:cond-mat/0403409), while its gaps are usually too narrow, and its spin splittings have had only one test against measurement (Sakano et al., arXiv:1205.3005)."}, "notes": ["The bands, and so the gap, were made self-consistent with spin–orbit coupling, with no atom moved.", "The remaining notes are on the crystal's structure and ground state.", "r²SCAN+rVV10 puts Cu's and Ag's filled d levels too high, so such a compound's gap is typically 0.6 to 1.1 eV too narrow, and can close."], "values": {"r²SCAN_gap_without_the_coupling_eV": 0.48, "r²SCAN_gap_with_the_coupling_eV": 0.46, "valence_top_at": "A", "conduction_bottom_at": "Γ", "valence_spin_splitting_meV": 0, "valence_spin_splitting_coefficient_α_eV_Å": "under 0.05", "conduction_spin_splitting_meV": 0, "conduction_spin_splitting_coefficient_α_eV_Å": "under 0.05"}, "structure": {"cell": {"a": 4.525, "c": 4.906}, "sites": [["Rb", "1a", 0, 0, 0], ["Ag", "1d", "1/3", "2/3", 0.5], ["Se", "1f", "2/3", "1/3", 0.5]], "relaxed_in": "r²SCAN+rVV10", "starting_structure": "a calculated one from the Alexandria database"}, "ground_state": {"method": "r²SCAN+rVV10", "program": "dft", "energy_above_hull_meV_per_atom": 9, "magnetic_order": "none"}, "notes_on_the_results": {"notes": ["Without the coupling, neither edge is a threefold level that lies clear of the other bands, so no split-off energy is given.", "Spins at the valence edge: the band's two branches lie within 1 meV of each other. Near A they have no splitting that is linear in k, or one with a coefficient under 0.05 eV Å. The fit gives about 0.027, which is too small to be resolved here.", "Spins at the conduction edge: the band's two branches lie within 1 meV of each other. Near Γ they have no splitting that is linear in k, or one with a coefficient under 0.05 eV Å.", "The remaining notes are on the crystal's structure and ground state.", "The crystal lies 9 meV per atom above another structure of this formula, one from our own calculations in space group P6_3/mmc."]}, "run_times": {"this_property": ["r²SCAN single point, 2 runs (3 atoms): 5 s (5×5×5 k-mesh) and 8 s (8×8×8 k-mesh) on 4 vCPUs (Intel Xeon).", "r²SCAN single point with band energies, 2 runs (3 atoms, 7×7×7 k-mesh): 6 s (bands at 12 k-points) and 12 s (bands at 128 k-points) on 4 vCPUs (Intel Xeon).", "r²SCAN+SOC single point with band energies (3 atoms, 6×6×6 k-mesh, with a search for the band edges over many further k-points): 26 s on 4 vCPUs (Intel Xeon).", "Together these used 3.8 vCPU-minutes."]}}